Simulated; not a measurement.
{"formula": "Ba2ZrTiO6", "space_group": "Fm-3m", "property": "point defect", "of": {"defect": "Ti on Zr's site"}, "method": {"name": "r²SCAN supercell at one k-point, searched from several starting structures in PBEsol, relaxed in VASP, given its energies by single points in our DFT code, corrected for its size, and set against HSE06's band edges", "program": "VASP 6.6.1 for the supercells' structures, with our DFT code for their energies, our DFT code for the band edges and the permittivity, and pydefect 0.10.1 for the correction", "known_error": "This sort of defect wasn't checked systematically, but donors' levels deeper than 0.1 eV were 0.4 eV from measured ones on average, and anion vacancies' 0.6 eV; formation energies were 0.5 eV off for Schottky and Frenkel pairs, nearly all in halides, and a like calculation of neutral oxygen vacancies was 0.8 eV off. All those tests but the oxygen vacancies' had VASP's energies for the supercells, and not our DFT code's. The cells weren't relaxed again in our DFT code, which would usually change the energies only slightly."}, "notes": ["Where Ti has a partly filled d or f shell, its levels are less sure, since r²SCAN misplaces such a shell.", "The remaining notes are on the crystal's structure and ground state.", "The gap in r²SCAN is typically 20 to 30% too narrow, by our tests."], "caution": "Some of these results are doubtful; see the notes after them.", "structure": {"cell": {"a": 8.191}, "sites": [["Ba", "8c", 0.25, 0.25, 0.25], ["Zr", "4a", 0, 0, 0], ["Ti", "4b", 0.5, 0.5, 0.5], ["O", "24e", 0.2573, 0, 0]], "relaxed_in": "r²SCAN", "starting_structure": "a calculated one from the Open Quantum Materials Database"}, "values": {"host_band_gap_eV": 3.87, "stable_charges": [2, 0, -1], "further_charges_may_be_stable": true, "transition_levels": [{"charges": "+2/0", "above_valence_band_eV": 0.92, "below_conduction_band_eV": 2.95}, {"charges": "0/-1", "above_valence_band_eV": 3.62, "below_conduction_band_eV": 0.24}], "formation_energy_with_fermi_level_at_valence_band_top_eV": {"+2": null, "0": 0.24, "-1": 3.86}, "formation_energy_with_fermi_level_in_mid_gap_eV": 0.24, "growth_for_these_energies": {"favours_the_defect": "most", "chemical_potentials_from_elements_at_0_K_eV": {"Ti": -8.09, "Zr": -9.03}, "in_equilibrium_with": ["solid BaTiO₃ from the Materials Project"]}, "unpaired_electrons": {"+2": 0, "0": 0, "-1": 1}}, "ground_state": {"method": "r²SCAN", "program": "our DFT code", "energy_above_hull_meV_per_atom": 1, "magnetic_order": "none"}, "notes_on_the_results": {"notes": ["Charges from +2 to −2 were calculated, in a supercell of 60 atoms whose images lie 10.0 Å apart. There, at one mean-value k-point, away from Γ, VASP relaxed 14 defect structures with PBEsol, and then, with r²SCAN, the best at each charge that the defect held. A relaxation stops, often at its first step in the second functional, once it is predicted to gain under 4 meV more in the first or 8 meV in the second, and that gain is counted. One that runs out of steps may have up to 50 meV left. The size correction (after Kumagai and Oba) uses a static permittivity of 130.", "Aligned by the mean electrostatic potential, HSE06's valence-band top lies 0.72 eV below r²SCAN's, and its conduction-band bottom 0.39 eV above r²SCAN's, whose gap is 2.76 eV with the supercell's settings. Unless it is said below, a deep level stays put while those edges move, so its depth changes by that edge's shift.", "The formation energies and levels are from single points in our DFT code with r²SCAN, at the same k-point, on the structures that VASP relaxed: the perfect cell's and the defect's at charges of +2, +1, 0, −1 and −2, and also as the trapped hole distorts it. The elements' energies are our DFT code's too, as the chemical potentials are. The structures, the spins, the orbitals that decide which states count and the relaxation that follows a capture are VASP's. So are r²SCAN's own gap and band edges above, and the energy by which the perfect crystal traps a carrier, which therefore compares only roughly with the energies here.", "The level (+2/0) takes more than one electron at once (negative U), and there the charge +1 lies 0.29 eV higher with its hole self-trapped (and its self-interaction taken out). It isn't clear whether one of its orbitals shifts with a band edge from r²SCAN to HSE06, which leaves its level (−1/−2) unsettled.", "At a charge of 0, it has 6 O at 2.00 to 2.06 Å, where Zr had 6 O at 2.11 Å. At a charge of −1, with one unpaired electron and 42% of the atoms' spin on two Ti, it has 6 O at 1.99 to 2.12 Å, where Zr had 6 O at 2.11 Å. At a charge of +2, it has 5 O at 1.84 to 2.00 Å, where Zr had 6 O at 2.11 Å (of which 1 O is now 2.35 Å away), and lies 0.4 Å off the site, and 2 O atoms have moved 0.7 to 0.8 Å towards the defect's site. At a charge of −2, with two unpaired electrons and 49% of the atoms' spin on three Ti, it has 6 O at 2.05 Å, where Zr had 6 O at 2.11 Å.", "The following capture's numbers are only for information, and aren't settled, since one of its two states is never stable. At a charge of +1 the defect can capture an electron from the conduction-band bottom, which frees 3.24 eV. The atoms then move, by 1.9 amu^½ Å in mass-weighted distance, and give 0.87 eV to phonons, so the emission peaks at 2.37 eV. Of that relaxation, 0.35 eV is the correction for the cell's size, mostly for the ions' polarisation beyond it. The motion and its forces are only those within the cell. By the forces that set off that motion, the phonons' mean energy is 56 meV, and so the Huang–Rhys factor is 15. That makes the band 0.52 eV wide at half its height in the cold, and 0.58 eV at 300 K. The two states' parabolas cross 1.6 eV up, which is the classical barrier to capture without light. Any error in HSE06's gap passes into these energies. This capture is at the level (+1/0), 0.63 eV above the valence-band top and 3.24 eV below the conduction-band bottom. That isn't among the levels above, since the state at a charge of +1 misses being stable by 0.29 eV where it comes nearest. In that state the hole traps itself. 62% of its orbital is on one O, with 18% in all on two more O nearby. The first O's 2 bonds to Ti, of 2.00 to 2.08 Å, lengthen by 0.13 Å, and its 4 bonds to Ba, of 2.85 Å, lengthen by 0.02 Å.", "The energy at a charge of −2 turns on whether one of its orbitals shifts with a band edge from r²SCAN to HSE06, so neither that nor its levels are settled. Whether a charge more negative than −1 is stable isn't known, since that turns on an energy that this method can't give.", "These numbers aren't settled, and are only for information. With the Fermi level at the valence-band top, the formation energy came out at 7.53 eV at a charge of −2. Counted from the valence-band top, the runs put the level (−1/−2) at 3.68 eV.", "With the Fermi level at the valence-band top, the formation energy is −0.39 eV at a charge of +1. By these runs that charge is never stable.", "O₂ is taken as no richer than at 1000 K and 1 bar, and all else is at 0 K. With the Fermi level near enough to the valence-band top, or less than 0.01 eV below the conduction-band bottom, its energy may be below zero, and if so it would form until it had pushed the Fermi level back.", "The level (0/−1) lies inside r²SCAN's own conduction band, and would leave the gap if it moved with that edge to HSE06's. By this method, but for the move of the valence-band top to HSE06's, the last hole at a charge of +2 is bound hardly more deeply, if at all, than one that traps itself in the perfect crystal, which gains 0.27 eV with its self-interaction avoided. So it may belong or pass to the host, and that charge may not be stable. Each charge's spin was chosen in PBEsol, at a k-point that splits degenerate levels, so a higher one may be the true one. An electron that might trap itself beside it wasn't sought. This Ti has no valence electron left to give once the defect's charge is 0, so at +2 the further holes are on the host's atoms, some of which may have formed a new bond. Only the nearest neighbours are listed, so longer bonds may be left out. In such a compound of Ti, HSE06's gap may be too wide as well as too narrow, and the levels' depths err with it. The edges' error also passes into the formation energies of charged states, and of those with a shallow or localised carrier.", "At one or more charges, the potentials at the distant atoms, on which the correction for the supercell's size is aligned, disagree among themselves. So that correction is unusually uncertain there, and the values that it's likeliest to spoil aren't given."]}, "run_times": {"this_property": ["Our DFT code, r²SCAN single point, 8 runs: from 6 s (10 atoms, 4×4×4 k-mesh) to 63 s (60 atoms, 1 k-point, spin-polarised, charged cell) on 4 vCPUs, summing to 5.1 min.", "Our DFT code, HSE06 single point (10 atoms, 4×4×4 k-mesh): 10 s on 16 vCPUs (AMD EPYC).", "Our DFT code, r²SCAN single point with band energies, 2 runs (10 atoms, 5×5×5 k-mesh): 5 s (bands at 4 k-points) and 7 s (bands at 16 k-points) on 4 vCPUs.", "Our DFT code, r²SCAN DFPT Γ-point phonons, permittivity and Born charges with their ground state (10 atoms, 5×5×5 k-mesh, further k-points of its own for the field's response): 14 s on 16 vCPUs (AMD EPYC).", "pydefect, finite-size charge corrections, 23 runs: 2 to 5 s each on 4 vCPUs, summing to 68 s.", "Its runs, timed or not, include those on the perfect crystal, and any on an element, but not those behind its hull of competing phases."]}}